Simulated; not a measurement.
{"property": "adsorption energy", "adsorbate": "CH2F2", "adsorbate_name": "difluoromethane", "adsorbate_formula": "CH2F2", "surface": "bare anatase TiO₂(101)", "series": ["Adsorption of the fluoromethanes on bare anatase TiO₂(101), changing the number of F", "Adsorption of compounds of C on bare anatase TiO₂(101), changing the ligands", "Adsorption of CH2F2 on bare oxides, changing the oxide"], "definition": "The energy of the slab with one adsorbate, less those of the relaxed clean slab and the free adsorbate, so that a negative one means binding. It has no zero-point, thermal or spin–orbit term.", "method": "Plane-wave PAW DFT, with a dipole correction and Gaussian smearing of 0.01 eV, extrapolated to none. r²SCAN+rVV10 relaxed the slabs at a cutoff of 570 eV with the Γ point. rev-vdW-DF2, RPBE-D3, HSE06-D3 and ωB97M-V are self-consistent single points on those structures, at 510 eV (570 for ωB97M-V). D3 is the dftd3 library's, with zero damping for RPBE and Becke–Johnson damping for HSE06. The free adsorbate is in a box, at Γ. The DFT code's cutoffs are the middle of a smooth edge, and its single points have its search for lower electronic states. The slab's runs have no spin, and that with the adsorbate was tested for a magnetic state.", "slab": "The slab was cut from the bulk crystal, with 4 corrugated layers, of which the lowest is held. Its back is bare and relaxed. Its cell has 96 O and 48 Ti, and one adsorbate on one side, which is 0.86 per nm².", "search": "The learned potential PET-MAD with D3 proposed poses from 80 starts and 48 further moves. DFT took a few steps in 10 trials, and went on to relax 4. The search was for the whole molecule, and didn't look for its reactions, whose products may lie much lower. Starts were put in contact, so a barrier may lie between the gas and a structure here.", "known_errors": "Against 25 measured energies of small molecules on bare MgO, TiO₂ and ZnO, r²SCAN+rVV10 passed our check. It missed them by 0.12 eV on average (20% of their mean), always binding too strongly, and changes between like cases by 0.08 eV (23%). The other methods' errors in the energies were 9% in rev-vdW-DF2, 17% in RPBE-D3, 24% in HSE06-D3 and 19% in ωB97M-V. None of those adsorbates had F, so this case counts as unchecked. In 76 adsorptions of molecules on silicon and, less often, its oxide and nitride, mostly weak ones, the mean differences from our values corrected to CCSD(T) were 8% (0.05 eV) for r²SCAN+rVV10, 10% for rev-vdW-DF2, 12% for ωB97M-V, 15% for RPBE-D3 and 17% for HSE06-D3. In 70 random cases, two searches that were at least as thorough as this one differed by over 0.05 eV in five (by up to 1.2 eV, or about 50%), and in a sixth only one of them found a minimum with the molecule whole. So a lower structure is missed in a few per cent or more. In 25 cases, 1.3 to 2 times the area moved the energy by 0.02 eV on average (1%), and 0.19 at most. In 27 cases on nine crystalline faces, a slab half as thick again moved it by 0.01 eV on average (1%) and 0.08 at most, but on rutile TiO₂(110) the thickness moved it by up to 0.3 eV (12%).", "adsorption_energy_eV": {"r²SCAN+rVV10": -0.59, "rev-vdW-DF2": -0.44, "RPBE-D3": -0.36, "HSE06-D3": -0.51, "ωB97M-V": -0.58}, "agreement": "The 5 functionals agree on the sign. They span 0.23 eV, or 39% of r²SCAN+rVV10's value.", "log10_of_the_desorption_rate_per_s": {"about": "Only an estimate, which takes the binding energy for the barrier. Its prefactor of 1e16 per second is assumed, and could be off by two or three powers of ten. Each 0.1 eV of error in the energy is about another, and r²SCAN+rVV10 mostly binds too strongly, so the true rate is probably higher, and may lie outside the range. A reaction may come first.", "150 °C": {"r²SCAN+rVV10": 9, "range_over_the_functionals": [9, 12]}, "300 °C": {"r²SCAN+rVV10": 11, "range_over_the_functionals": [11, 13]}}, "in_r²SCAN+rVV10": {"geometry": {"about": "A bond here is a distance within 0.4 Å of the sum of two covalent radii, or 0.3 Å with H.", "binding": "1 of its F is bonded to 1 Ti of the surface.", "bonds_to_the_surface": {"adsorbate F (which had bonds to 1 C) to surface Ti (which had bonds to 5 O)": {"ang": [2.3], "bond_index_ICOBI": [0.14]}}, "height_of_its_lowest_F_over_the_outermost_O_ang": 1.39, "its_most_changed_bonds_free_and_adsorbed_ang": {"C–F": [[1.359, 1.411], [1.36, 1.342]], "C–H": [[1.092, 1.088], [1.092, 1.088]]}, "largest_move_in_the_slab_but_for_H_ang": {"Ti": 0.09}, "shortest_distance_to_its_periodic_images_ang": 8.24}, "parts_of_the_energy_eV": {"straining_the_slab": 0.07, "straining_the_adsorbate": 0.05, "joining_the_two_in_those_shapes": -0.71}, "rVV10's_term_within_the_whole_eV": -0.17, "bader_charges_e": {"net_on_the_adsorbate's_atoms": 0.01, "at_its_closest_bonds_before_and_after": {"adsorbate F (which had bonds to 1 C)": [-0.67, -0.68], "surface Ti (which had bonds to 5 O)": [2.29, 2.33]}}, "dipole_of_the_free_adsorbate_debye": 1.88, "shift_of_the_vacuum_level_on_adsorption_eV": -0.05, "vibrations": {"about": "Harmonic and unscaled. The slab is fixed but for atoms bonded to the adsorbate (unless 6.5 or more times as heavy as their partner), so some modes are partly the slab's. The zero-point change is with all of it fixed. The adsorbed list has only modes with over 12% of their kinetic energy on the adsorbate. Modes against the surface are rough, and those under 100 cm⁻¹ aren't listed.", "free_per_cm": [3103, 3029, 1525, 1446, 1267, 1182, 1109, 1067, 528], "adsorbed_per_cm": [3170, 3071, 1502, 1450, 1268, 1165, 1140, 923, 535, 140, 131, 105], "change_of_zero_point_energy_on_adsorption_eV": 0.03}, "structure": {"about": "In Å, from the slab's nearest atom, with z along the outward normal.", "cell_ang": [[11.325, 0.0, 0.0], [0.0, 10.247, 0.0], [0.0, 0.0, 30.0]], "adsorbate": ["C 2.10 1.51 2.04", "H 3.18 1.43 2.14", "H 1.62 0.74 1.44", "F 1.85 2.75 1.40", "F 1.52 1.60 3.25"], "nearest_atoms_of_the_slab": ["O 0.00 0.00 0.00", "Ti 1.88 3.51 -0.77", "O 3.77 0.00 0.00", "O 1.88 5.15 0.04", "O -0.03 3.02 -0.68", "O 3.79 3.00 -0.65", "O 1.88 1.56 -1.39", "Ti -0.01 1.18 -1.43", "O 1.88 -2.11 -0.64", "Ti 3.77 1.18 -1.43", "Ti -0.01 -1.61 -0.87"]}}, "orbital_levels_from_the_vacuum_eV": {"about": "A thin slab's edges differ from a thick crystal's, and may be those of either face. An empty level within 1.2 eV of the vacuum is left out.", "r²SCAN+rVV10": {"clean_slab_over_the_whole_zone": {"highest_filled": -7.73, "lowest_empty": -4.96}, "free_adsorbate": {"highest_filled": -8.54}, "clean_slab_on_the_mesh": {"highest_filled": -7.85, "lowest_empty": -4.96}, "with_the_adsorbate_on_the_mesh": {"highest_filled": -7.8, "lowest_empty": -4.92, "shares_of_those_on_the_adsorbate": [0.0, 0.0]}}, "HSE06": {"clean_slab_over_the_whole_zone": {"highest_filled": -8.46, "lowest_empty": -4.55}, "free_adsorbate": {"highest_filled": -9.6}, "clean_slab_on_the_mesh": {"highest_filled": -8.58, "lowest_empty": -4.55}, "with_the_adsorbate_on_the_mesh": {"highest_filled": -8.54, "lowest_empty": -4.52, "shares_of_those_on_the_adsorbate": [0.0, 0.0]}}}, "runs_below": "They are those on the slab with its adsorbate, and any that ran out of memory. The references' had like inputs, and are left out with their warnings. The first steps were stopped after six on purpose, which the DFT code can call a failure.", "run_times": ["search for poses with the learned potential PET-MAD-S 1.6.0 and D3 (149 atoms): 1,294 s on 16 vCPUs (AMD EPYC).", "r²SCAN+rVV10 first steps from several poses in the DFT code, 3 runs (149 atoms): 178 to 666 s each on 8 vCPUs (AMD EPYC, Intel Xeon).", "r²SCAN+rVV10 relaxation, 3 runs (149 atoms): 67 to 278 s each on 8 vCPUs (AMD EPYC).", "r²SCAN+rVV10 forces at displaced structures, for vibrations, in the DFT code (149 atoms): 2,392 s on 8 vCPUs (Intel Xeon).", "r²SCAN+rVV10 single point, 2 runs (149 atoms): 684 to 950 s each on 8 vCPUs (Intel Xeon).", "rev-vdW-DF2 and RPBE single points (149 atoms): 70 s on 8 vCPUs (AMD EPYC).", "HSE06 single point (149 atoms): 476 s on 8 vCPUs (AMD EPYC).", "run in the DFT code that needed more memory: 731 s on 8 vCPUs (AMD EPYC).", "ωB97M-V single point (149 atoms): 821 s on 16 vCPUs (AMD EPYC)."]}